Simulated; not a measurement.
{"formula": "Ca3LaSn2", "space_group": "Pmc2_1", "property": "magnetic ordering temperature, exchange couplings and magnons", "method": {"name": "r²SCAN linear response, with a classical Monte Carlo", "program": "The DFT code and UppASD 6.0.2"}, "notes": ["The spins are turned slightly, with all the electrons free to relax, and the energy is mapped on E = −Σ J e·e over pairs of unit vectors, so a positive J favours parallel spins.", "The Curie–Weiss temperature is much rougher than an ordering temperature, and can have the wrong sign where couplings compete.", "A coupling's neighbours are the number of such pairs that an atom of its first site has, on average.", "An element's sites are numbered as they come in the structure.", "The values leave out spin–orbit coupling.", "The remaining notes are on the crystal's structure and ground state.", "r²SCAN can give a metal moments that are too large, or that the real one lacks, and can choose the wrong order."], "caution": "Some of these results are doubtful; see the notes after them.", "structure": {"cell": {"a": 4.925, "b": 9.94, "c": 8.02}, "sites": [["Ca", "2a", 0, 0.0731, 0], ["Ca", "2a", 0, 0.3103, 0.3912], ["Ca", "2b", 0.5, 0.183, 0.6793], ["La", "2b", 0.5, 0.4264, 0.0801], ["Sn", "2a", 0, 0.374, 0.7916], ["Sn", "2b", 0.5, 0.1273, 0.2753]], "relaxed_in": "r²SCAN", "starting_structure": "a calculated one from the Alexandria database"}, "values": {"curie_temperature_K": 191, "mean_field_temperature_K": 250, "curie_weiss_temperature_K": 250, "model_keeps_the_order": true, "magnon_bandwidth_meV": 222, "spin_wave_stiffness_meV_Å2": 1000, "exchange_stiffness_pJ_per_m": 2.0, "mean_spins_with_what_they_induce_μB": {"La": 0.97}, "chief_couplings": [{"pair": "La–La", "distance_Å": 4.27, "neighbours": 2, "J_meV": 16.0}, {"pair": "La–La", "distance_Å": 4.92, "neighbours": 2, "J_meV": 5.4}, {"pair": "La–La", "distance_Å": 6.52, "neighbours": 4, "J_meV": 1.0}, {"pair": "La–La", "distance_Å": 9.38, "neighbours": 2, "J_meV": 1.9}, {"pair": "La–La", "distance_Å": 10.59, "neighbours": 4, "J_meV": 0.7}, {"pair": "La–La", "distance_Å": 11.09, "neighbours": 4, "J_meV": 0.8}, {"pair": "La–La", "distance_Å": 12.77, "neighbours": 2, "J_meV": 1.1}, {"pair": "La–La", "distance_Å": 12.77, "neighbours": 2, "J_meV": 0.1}]}, "ground_state": {"method": "r²SCAN", "program": "dft", "energy_above_hull_meV_per_atom": 27, "magnetic_order": "ferromagnetic"}, "notes_on_the_results": {"notes": ["No d or f shell in it has a moment of over 0.25 μB, so the model takes the atoms with the largest moments for its spins. Such moments needn't act as rigid spins, so its temperatures may be far off.", "In this calculation it is a metal. The moments on Ca1 (0.14 μB), Ca2 (0.20 μB) and Ca3 (0.15 μB) count as induced, and not as spins. Induced moments are by Hirshfeld's partitioning.", "All of one atom's couplings add up to: La +64.7 meV. The model fades them out between 12 and 24 Å, and each sum is of the faded ones, though the chief couplings are given whole.", "In the model this order is stable against every small turn, so no spiral, canting or other order lies lower.", "Moments this small change their size as they turn, which the model leaves out, so the temperatures may be wrong by a factor of two or more.", "The magnons are from linear spin-wave theory without anisotropy. Their stiffness is the geometric mean of three principal values that run from 470 to 1800 meV Å². The higher magnons would be broadened by the electrons' spin flips. The model holds these small moments at a fixed size, so its magnons may be far off.", "The response is on a k-mesh of 216 points, with a smearing of 0.1 eV.", "A metal's distant couplings converge slowly. In our test on 142 metals of up to 16 atoms, by the force theorem, a k-mesh 1.5 times as fine, with the couplings faded out by 36 Å, changed the mean-field temperature by a median 1%. It changed those stiffnesses and magnon speeds that we would give as values by a median 3%, and one in ten by over 14%, and it reversed the order's stability against small turns in 9 of the metals.", "The remaining notes are on the crystal's structure and ground state.", "The crystal's relaxation moved far from the starting structure."]}, "run_times": {"this_property": ["r²SCAN single point (12 atoms, 54 k-points, spin-polarised, light settings): 22 s on 4 vCPUs (AMD EPYC).", "r²SCAN single point with exchange couplings (12 atoms, 216 k-points, spin-polarised): 16 min on 16 vCPUs (Intel Xeon).", "UppASD, classical Heisenberg Monte Carlo temperature scan with the model's ground state and spin waves (2 spins and 308 couplings per cell, supercells of some thousands of spins): 2.6 min on 2 vCPUs (AMD EPYC).", "Together these used 4.5 vCPU-hours."]}}